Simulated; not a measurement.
{"material": "amorphous Sb₁₄Si₁₀Te₆₁Se₁₅", "family": "infrared chalcogenide glasses", "design": {"base": "Te", "second": "Si", "second_percent": 10, "third": "Sb", "third_percent": 14, "fourth": "Se", "fourth_percent": 15}, "nominal_atomic_percent": {"Sb": 14.0, "Se": 15.0, "Si": 10.0, "Te": 61.0}, "method": "One cell of this glass, which learned potentials quenched from the melt and DFT then relaxed. One cell's values scatter about the glass's. The melts were cooled under a load, which was chosen to bring six trial glasses near their measured densities. So fast a quench leaves more disorder than a real glass has, and the composition may really crystallise or unmix. VASP then calculated the cells in r²SCAN+rVV10 at one k-point, without spin. A cell counts as relaxed if no force is over 0.15 eV/Å. A learned potential proposes how the ions follow a strain or a field, and directions in which it slides are pinned. That can leave one cell's modulus a fifth too high. The moduli are Voigt's averages, an upper bound. Neighbours are counted within 0.4 Å of the sum of their covalent radii but not across four-membered rings, and their means are over the atoms. The mean bond length averages each kind of bond's median. The formation energy is from the elements' crystals and molecules, whose runs had their own cutoff and k-meshes, with no correction. The electrons' responses are plain r²SCAN's. The spectrum is of independent electrons on a finer mesh, with the empty bands raised by HSE06's shift. Tauc's line is fitted where α is 100,000 to 400,000 per cm. The index is at 1550 nm, from that spectrum alone. The index leaves out the defects' absorption, below the Tauc gap or under 0.25 eV in r²SCAN. A nearly gapless cell's index can be a fifth from the others'.", "check_against_measurements": {"summary": "Against measurements on chalcogenide films and glasses, this method's mean error, and its root-mean-square error in a change, were: density 3% low and 4% (32 cases, and 1 with no value); Young's modulus 14% low and 20% (32 cases); index 7% high and 11% (18 cases); dielectric constant κ 4% high and 24% (8 cases, and 2 with no value); Tauc gap 22% low and 29% (27 cases). Over amorphous materials of all sorts, they were 1% high and 2% for 50 bond lengths, and 1% high and 13% for 53 coordination numbers. Between like materials the Tauc gap did no better than predicting no change. There were too few cases to judge dielectric constant κ. No formation energy or thermal conductivity was compared.", "properties": {"density": {"bar": "met", "least_change_taken_as_resolved": "10%"}, "Young's modulus": {"bar": "missed, with an error in a change of 20%, against a bar of 13% and 44% for predicting no change", "least_change_taken_as_resolved": "22%"}, "refractive index": {"bar": "missed, with an error in a change of 11%, against a bar of 3.5% and 22% for predicting no change", "least_change_taken_as_resolved": "13%"}, "mean bond length": {"bar": "missed, with an error in a change of 2.7% among films, against a bar of 2% and 22% for predicting no change", "least_change_taken_as_resolved": "4%"}, "mean coordination number": {"bar": "missed, with an error in a change of 13% (15% among films), against a bar of 10% and 69% for predicting no change", "least_change_taken_as_resolved": "17%"}}, "failed": {"Tauc gap, between like materials": "an error in a change of 29%, against a bar of 9% and 24% for predicting no change"}}, "atoms_in_the_cell": {"Sb": 14, "Se": 15, "Si": 10, "Te": 61}, "density_g_per_cm3": 5.293, "youngs_modulus_gpa": 17.706, "mean_coordination": 2.46, "mean_bond_length_angstrom": 2.709, "formation_energy_ev_per_atom": -0.025, "refractive_index": 4.41, "tauc_gap_ev": 0.589, "bulk_modulus_gpa": 15.835, "shear_modulus_gpa": 6.739, "hse06_gap_between_levels_at_gamma_ev": 0.334, "failures": ["It gave no response to a field. Its gap in r²SCAN is under 0.25 eV, which is too narrow for a finite field."], "structure_from_the_learned_potential": {"cubic_cell_side_angstrom": 15.023, "positions_angstrom": {"Sb": [[4.455, 12.679, 10.061], [11.909, 5.223, 4.712], [4.776, 10.751, 0.389], [9.282, 14.919, 3.977], [11.846, 7.841, 3.213], [12.454, 5.754, 13.698], [8.042, 6.383, 10.491], [5.888, 6.648, 0.094], [11.936, 0.998, 11.829], [3.492, 10.043, 6.847], [4.472, 2.12, 3.473], [14.115, 8.821, 11.714], [8.219, 9.594, 2.341], [1.076, 1.491, 1.048]], "Se": [[13.423, 5.75, 8.036], [4.921, 6.223, 8.081], [2.818, 9.407, 9.508], [4.228, 12.451, 13.43], [6.535, 8.711, 6.219], [1.033, 11.091, 6.799], [4.81, 2.413, 6.09], [2.669, 13.889, 1.331], [5.737, 3.113, 9.47], [7.596, 11.566, 0.036], [6.219, 0.187, 0.261], [1.393, 7.243, 7.04], [14.507, 5.373, 4.458], [13.899, 9.594, 9.211], [9.674, 14.473, 1.158]], "Si": [[6.794, 4.986, 8.643], [8.599, 12.121, 10.193], [0.931, 10.533, 9.0], [7.859, 9.195, 7.969], [4.059, 4.681, 9.549], [4.134, 14.343, 14.68], [7.06, 2.4, 5.807], [0.544, 5.976, 8.757], [7.63, 13.551, 1.05], [14.332, 6.837, 6.192]], "Te": [[10.943, 14.958, 7.782], [11.721, 9.885, 14.359], [12.36, 1.23, 4.144], [11.732, 2.386, 6.778], [14.869, 0.887, 7.22], [1.269, 5.819, 0.226], [14.223, 12.863, 2.629], [0.639, 2.0, 11.35], [0.68, 6.501, 11.211], [9.329, 1.872, 10.482], [8.795, 3.026, 14.456], [3.531, 0.323, 9.618], [2.165, 14.283, 7.312], [2.197, 9.314, 0.678], [11.497, 2.401, 14.294], [6.711, 13.673, 3.425], [1.016, 12.511, 10.626], [3.657, 11.17, 3.977], [3.98, 4.873, 2.989], [11.219, 3.422, 2.742], [13.049, 8.916, 5.595], [11.121, 10.713, 2.01], [8.077, 10.201, 11.697], [7.132, 11.113, 4.668], [3.777, 5.415, 11.951], [10.629, 13.49, 13.375], [7.944, 0.192, 6.662], [5.48, 8.251, 2.69], [13.254, 0.174, 1.426], [1.497, 1.844, 3.943], [13.062, 13.176, 5.096], [3.518, 1.186, 13.1], [6.693, 5.689, 3.212], [10.366, 6.129, 0.678], [8.328, 4.394, 6.77], [13.211, 12.162, 13.67], [10.236, 4.639, 11.0], [6.226, 9.224, 9.939], [3.637, 3.006, 0.294], [1.865, 3.773, 8.642], [14.191, 7.712, 14.909], [8.453, 7.793, 14.553], [1.282, 9.974, 3.241], [7.54, 2.552, 3.32], [2.676, 14.219, 4.338], [11.349, 7.357, 11.687], [8.963, 11.478, 7.807], [9.683, 7.55, 8.375], [6.998, 14.051, 10.298], [14.49, 3.927, 1.072], [4.822, 8.721, 13.437], [11.009, 12.508, 10.753], [4.962, 12.415, 7.279], [1.062, 10.789, 12.827], [14.561, 0.369, 13.319], [10.415, 12.255, 4.673], [7.862, 1.062, 12.735], [9.248, 7.732, 4.298], [13.456, 14.292, 8.989], [6.38, 4.775, 12.738], [13.288, 3.243, 10.603]]}}, "structure_relaxed_by_dft": {"cubic_cell_side_angstrom": 15.09, "positions_angstrom": {"Sb": [[4.379, 12.889, 9.941], [11.932, 5.032, 4.899], [4.859, 10.828, 0.396], [9.464, 14.925, 4.0], [11.963, 7.566, 3.195], [12.428, 5.714, 13.774], [8.18, 6.385, 10.596], [5.942, 6.706, 0.174], [12.189, 1.071, 11.916], [3.412, 9.974, 6.941], [4.497, 2.158, 3.368], [14.227, 8.784, 11.829], [8.241, 9.546, 2.48], [1.418, 1.547, 0.93]], "Se": [[13.523, 5.797, 8.24], [4.92, 6.228, 8.234], [2.856, 9.498, 9.561], [4.378, 12.497, 13.457], [6.651, 8.551, 6.318], [1.014, 11.047, 6.887], [4.753, 2.644, 5.954], [2.774, 14.156, 1.257], [5.808, 3.075, 9.405], [7.652, 11.585, 0.133], [6.333, 0.133, 0.346], [1.443, 7.138, 7.077], [14.535, 5.072, 4.716], [13.963, 9.619, 9.363], [9.751, 14.391, 1.34]], "Si": [[6.854, 5.028, 8.74], [8.507, 12.14, 10.234], [0.919, 10.58, 9.1], [7.985, 9.073, 8.064], [4.083, 4.579, 9.603], [4.263, 14.408, 14.676], [7.028, 2.609, 5.796], [0.617, 5.949, 8.867], [7.659, 13.539, 1.23], [14.419, 6.71, 6.299]], "Te": [[10.499, 15.047, 8.084], [11.627, 10.038, 14.495], [12.541, 1.111, 3.778], [11.32, 2.404, 6.824], [14.0, 1.617, 7.27], [1.177, 5.861, 0.269], [14.466, 12.748, 2.254], [0.779, 2.016, 11.391], [0.94, 6.604, 11.28], [9.358, 1.954, 10.563], [8.796, 3.213, 14.48], [3.697, 0.377, 8.933], [1.624, 14.618, 7.367], [2.164, 9.455, 0.596], [11.47, 2.37, 14.499], [6.872, 13.619, 3.655], [0.931, 12.637, 10.619], [3.296, 11.54, 4.088], [4.023, 4.891, 2.784], [11.369, 3.458, 2.662], [13.226, 8.776, 5.497], [11.314, 10.402, 2.131], [7.891, 10.342, 11.863], [7.049, 10.873, 4.896], [3.82, 5.077, 12.061], [10.676, 13.623, 13.296], [7.769, 0.415, 6.801], [5.51, 8.338, 2.607], [13.628, 0.325, 1.29], [1.585, 2.167, 3.717], [13.527, 13.266, 4.795], [3.682, 1.141, 13.052], [6.78, 5.622, 3.188], [10.316, 6.036, 0.706], [8.28, 4.628, 6.718], [13.229, 12.231, 13.601], [10.369, 4.551, 11.042], [6.333, 9.0, 10.024], [3.87, 3.077, 0.127], [1.857, 3.684, 8.719], [14.186, 7.735, 14.971], [8.53, 7.884, 14.734], [1.103, 10.137, 3.083], [7.651, 2.767, 3.324], [2.356, 14.312, 4.671], [11.431, 7.624, 11.875], [8.964, 11.415, 7.88], [9.881, 7.502, 8.451], [7.007, 14.144, 10.36], [14.457, 3.87, 0.747], [4.895, 8.765, 13.542], [10.933, 12.549, 10.722], [5.051, 12.243, 7.278], [1.072, 10.977, 12.882], [14.685, 0.196, 13.226], [10.85, 12.573, 4.997], [7.994, 1.036, 12.927], [9.345, 7.578, 4.293], [13.201, 14.771, 9.094], [6.528, 4.783, 12.754], [13.507, 3.431, 10.949]]}}, "run_times": ["melt and quench on a learned NEP in LAMMPS, and an anneal on PET-MAD-S 1.6, 6 runs (100 atoms): 993 to 1,283 s each on 4 vCPUs (AMD EPYC).", "r²SCAN+rVV10 relaxation in VASP, 6 runs (100 atoms): 545 to 3,151 s each on 16 vCPUs (AMD EPYC, Intel Xeon).", "a step, with no result, 4 runs: 89 to 181 s each on 16 vCPUs (AMD EPYC).", "r²SCAN+rVV10 elastic constants in VASP, 6 runs (100 atoms): 919 to 1,625 s each on 16 vCPUs (AMD EPYC, Intel Xeon).", "HSE06 levels in VASP, 4 runs (100 atoms): 198 to 321 s each on 16 vCPUs (AMD EPYC, Intel Xeon).", "r²SCAN optical spectrum in VASP, 4 runs (100 atoms): 484 to 863 s each on 16 vCPUs (AMD EPYC, Intel Xeon)."]}